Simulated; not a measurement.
{"formula": "KAcS2", "space_group": "R-3m", "property": "effective masses", "method": {"name": "r²SCAN+rVV10 without spin–orbit coupling or phonons, as the bare bands' conductivity masses, averaged over each edge's carriers at 300 K", "program": "The DFT code and BoltzTraP2 26.3.1"}, "notes": ["A carrier's mass is the harmonic mean over directions.", "The distance to the next band is the least at one k-point, among the states within 0.1 eV of the edge.", "Spin–orbit coupling on its heavy atoms can change the masses markedly.", "Spin–orbit coupling splits a degenerate valence top, and can make the holes' density-of-states mass lighter.", "Coordinates of k are in the reciprocal axes of the conventional cell.", "The remaining notes are on the crystal's structure and ground state.", "The gap in r²SCAN+rVV10 is typically 20 to 30% too narrow, by our tests."], "caution": "Some of these results are doubtful; see the notes after them.", "structure": {"cell": {"a": 4.41, "c": 21.858}, "sites": [["K", "3a", 0, 0, 0], ["Ac", "3b", 0, 0, 0.5], ["S", "6c", 0, 0, 0.2395]], "relaxed_in": "r²SCAN+rVV10", "starting_structure": "a calculated one from the Alexandria database"}, "values": {"electron_mass_mₑ": 0.6, "electron_masses_by_direction_mₑ": {"in the ab plane": 0.58, "along c": 0.63}, "electron_density_of_states_mass_mₑ": 1.4, "effective_density_of_conduction_states_at_300_K_per_cm3": 4.3e+19, "conduction_bottom_at": "zone-boundary point k = (0, 0.5, 1)", "distance_to_the_next_conduction_band_eV": 2.07, "hole_mass_mₑ": 3.2, "hole_masses_by_direction_mₑ": {"in the ab plane": 2.6, "along c": 5.5}, "hole_density_of_states_mass_mₑ": 6.5, "effective_density_of_valence_states_at_300_K_per_cm3": 4.2e+20, "valence_top_at": "Γ", "distance_to_the_next_valence_band_eV": 0.0}, "ground_state": {"method": "r²SCAN+rVV10", "program": "dft", "energy_above_hull_meV_per_atom": 0, "magnetic_order": "none"}, "notes_on_the_results": {"notes": ["Two bands meet at the valence top, to within 5 meV."], "on_the_method": {"known_error": "We have no test on bands as narrow as its holes', whose masses depend strongly on the functional, and whose real carriers often hop as small polarons, while in our tests the electrons' masses of 12 semiconductors were 8% off HSE06's."}}, "run_times": {"this_property": ["r²SCAN+rVV10 single point with band energies, 4 runs (4 atoms, 108 k-points): from 9 s (bands at 58 k-points) to 10 s (bands at 293 k-points) on 4 vCPUs (AMD EPYC), summing to 37 s.", "r²SCAN+rVV10 single point with band energies, 2 runs (4 atoms, 108 k-points, bands at 320 k-points): 6 to 7 s each on 16 vCPUs (AMD EPYC).", "BoltzTraP2, band interpolation and Boltzmann transport (4 atoms, 4 bands, 645 irreducible k-points): 31 s on 4 vCPUs (Intel Xeon).", "Together these used 8.0 vCPU-minutes."]}}